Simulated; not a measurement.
{"formula": "Ba2GeSb4S10", "space_group": "P4_2/mbc", "property": "surface energy and band edges", "of": {"face": "(1 0 1)", "termination": "S, with half a plane of Ba at 0.84 Å, half a plane of S at 0.96 Å, half a plane of Ba at 1.13 Å, SbS at 1.36 Å, Sb at 1.74 Å and SbS at 2.13 Å beneath it as cut"}, "method": {"name": "r²SCAN+rVV10 on a slab, with HSE06 for the band edges that are marked so", "program": "dft", "known_error": "In our tests on ten faces, ionisation energies were on average 0.4 eV off in HSE06 and 0.8 in r²SCAN, and up to 1.1 and 1.7 too low (MgO), and seven faces' affinities 0.3 and 0.4 eV off on average, and up to 0.9 and 1.2; the surface energy is untested."}, "notes": ["The cut isn't flat, but goes round some atoms.", "The slab is bare and stoichiometric. A learned potential (PET-OMat) chose its cut and starting positions, from which r²SCAN+rVV10 relaxed it, with its middle held. A reconstruction may have been missed.", "The values leave out spin–orbit coupling.", "The remaining notes are on the crystal's structure and ground state.", "The gap in r²SCAN+rVV10 is typically 20 to 30% too narrow, by our tests."], "caution": "Some of these results are doubtful; see the notes after them.", "values": {"surface_energy_J_per_m2": 0.47, "ionisation_energy_eV": 4.79, "electron_affinity_eV": 3.38, "ionisation_energy_hse06_eV": 5.02, "electron_affinity_hse06_eV": 3.17, "gap_at_face_eV": 1.41, "tensile_surface_stress_averaged_over_directions_N_per_m": -0.2, "outer_atoms_move_out_from_slab_middle_A": {"S": -0.36}}, "structure": {"cell": {"a": 11.393, "c": 13.569}, "sites": [["Ba", "8g", 0.2334, 0.7334, 0.25], ["Ge", "4b", 0, 0, 0.25], ["Sb", "8h", 0.039, 0.845, 0], ["Sb", "8h", 0.1309, 0.4126, 0], ["S", "8h", 0.2306, 0.7437, 0], ["S", "16i", 0.0192, 0.1531, 0.3492], ["S", "16i", 0.021, 0.3185, 0.1335]], "relaxed_in": "r²SCAN+rVV10", "starting_structure": "a measured one from the Crystallography Open Database", "slab": {"atoms": 204, "thickness_A": 26.2, "surface_cell": {"a": 11.39, "b": 17.72, "gamma": 90.0}}}, "ground_state": {"method": "r²SCAN+rVV10", "program": "dft", "energy_above_hull_meV_per_atom": 0, "magnetic_order": "none"}, "notes_on_the_results": {"notes": ["Relaxing forms new Sb–S bonds of 2.42 Å in place of severed ones.", "It moves S atoms by up to 2.6 Å, so the values are of a face that has rearranged, and may no longer end as it was cut.", "The cut breaks 9.9 Ba–S (3.26 to 3.43 Å) and 4.0 Sb–S (2.69 to 2.88 Å) bonds per nm², besides 2.0 Sb–S (3.29 Å) contacts, for the two new faces together.", "Another cut of this face gives 0.44 J/m²."]}, "run_times": {"this_property": ["The learned potential PET-OMat, first guess at the structure, which DFT may not use (68 atoms): 10 s on 4 vCPUs (AMD EPYC).", "The learned potential PET-OMat, screening and relaxations of candidate slabs, 4 runs: from 60 s (at most 128 atoms, 1 face) to 8.4 min (at most 200 atoms, 6 faces) on 16 vCPUs (AMD EPYC), summing to 13 min.", "r²SCAN+rVV10 relaxation in a fixed cell, 7 runs (cell with vacuum): from 75 s (68 atoms, 4 k-points, 7 steps) to 4.6 min (204 atoms, 2 k-points, 8 steps) on 16 vCPUs (AMD EPYC), summing to 18 min.", "r²SCAN+rVV10 single point, 14 runs: from 20 s (68 atoms, 2×2×2 k-mesh) to 3.3 min (204 atoms, 4 k-points, cell with vacuum) on 16 vCPUs (AMD EPYC), summing to 18 min.", "r²SCAN+rVV10 single point with band energies, 5 runs: from 17 s (68 atoms, 4 k-points, bands at 1 k-point) to 12 min (204 atoms, 4 k-points, bands at 14 k-points, cell with vacuum) on 16 vCPUs, summing to 31 min.", "HSE06 single point (68 atoms, 2 k-points): 24 s on 32 vCPUs (AMD EPYC).", "HSE06 single point, 3 runs (cell with vacuum): from 6.0 min (68 atoms, 4 k-points) to 9.0 min (136 atoms, 2 k-points) on 16 vCPUs (AMD EPYC), summing to 24 min.", "Together these used 28 vCPU-hours.", "These runs were for 4 cuts of its faces together."]}}